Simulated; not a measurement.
{"formula": "YCu3O2(SeO3)2Cl", "space_group": "Pmmn", "property": "electric field gradients and quadrupole couplings", "method": {"name": "r²SCAN+U (U = 3 eV on Cu)", "program": "dft", "known_error": "In our tests on 74 crystals, none a known magnet or with a U, 83 quadrupole couplings lay typically 10% from the measured ones, but small ones can be far off, and in four salts with nearly degenerate d orbitals Fe's Mössbauer splittings were mostly 1.6 to 3 times too large."}, "notes": ["The gradients are for atoms at rest. Vzz is the tensor's principal value of largest size. A coupling is the size of eQVzz/h, for the isotope's tabulated quadrupole moment Q (Stone, IAEA, INDC(NDS)-0833, 2021). A site's number counts its element's sites in the structure's order.", "The gradients are those of the magnetic state, whose order, uneven filling of the orbitals or slight distortion can give a site a gradient or an asymmetry that the structure's symmetry forbids. Where it makes a site's atoms differ, the largest is given. An NQR line leaves out the hyperfine field of that order, which would split it.", "The remaining notes are on the crystal's structure and ground state.", "In our tests on ten oxides and oxychlorides of divalent Cu, the gap in r²SCAN with a U missed measured ones by 0.4 eV on average, and was from 1.0 too narrow to 0.4 too wide.", "r²SCAN+U can choose the wrong magnetic order, or give one to a crystal that really has none."], "caution": "The crystal's structure or ground state is in some doubt; see the notes after the results.", "structure": {"origin_choice": 2, "cell": {"a": 6.296, "b": 9.466, "c": 7.001}, "sites": [["Y", "2a", 0.25, 0.25, 0.264], ["Cu", "2a", 0.25, 0.25, 0.7951], ["Cu", "4c", 0, 0, 0], ["Se", "4e", 0.25, 0.56, 0.5908], ["Cl", "2b", 0.25, 0.75, 0.1416], ["O", "4e", 0.25, 0.1115, 0.9959], ["O", "4e", 0.25, 0.1197, 0.575], ["O", "8g", 0.0386, 0.5878, 0.7387]], "relaxed_in": "r²SCAN+U (U = 3 eV on Cu)", "starting_structure": "a calculated one from the Materials Project"}, "values": {"sites": {"Y": {"Vzz_1e21_V_per_m2": 3.69, "asymmetry": 0.23}, "Cu1": {"Vzz_1e21_V_per_m2": -11.0, "asymmetry": 0.14, "Vzz_axis": "along a", "isotope": "63Cu", "quadrupole_coupling_size_MHz": 58.3, "highest_NQR_line_MHz": 29.2}, "Cu2": {"Vzz_1e21_V_per_m2": -12.0, "asymmetry": 0.21, "Vzz_axis": "at 89° to its shortest bond (to O)", "isotope": "63Cu", "quadrupole_coupling_size_MHz": 63.6, "highest_NQR_line_MHz": 32.0}, "Se": {"Vzz_1e21_V_per_m2": -35.7, "asymmetry": 0.02}, "Cl": {"Vzz_1e21_V_per_m2": -5.07, "asymmetry": 0.07, "isotope": "35Cl", "quadrupole_coupling_size_MHz": 10.0, "highest_NQR_line_MHz": 5.01}, "O1": {"Vzz_1e21_V_per_m2": -5.25, "asymmetry": 0.02, "isotope": "17O", "quadrupole_coupling_size_MHz": 3.25, "highest_NQR_line_MHz": 0.975}, "O2": {"Vzz_1e21_V_per_m2": 14.1, "asymmetry": 0.34, "isotope": "17O", "quadrupole_coupling_size_MHz": 8.7, "highest_NQR_line_MHz": 2.55}, "O3": {"Vzz_1e21_V_per_m2": 13.9, "asymmetry": 0.3, "isotope": "17O", "quadrupole_coupling_size_MHz": 8.58, "highest_NQR_line_MHz": 2.53}}}, "ground_state": {"method": "r²SCAN+U", "program": "dft", "energy_above_hull_meV_per_atom": 0, "magnetic_order": "ferromagnetic", "kind_of_order_is_decided_in_this_method": false}, "notes_on_the_results": {"notes": ["By Löwdin's projections, Cu1's d orbitals hold 9.29 electrons, and dxy + dx²−y² − (dxz + dyz)/2 − dz² is −0.62, with z along the axis of Vzz; Cu2's d orbitals hold 9.27 electrons, and dxy + dx²−y² − (dxz + dyz)/2 − dz² is −0.62, with z along the axis of Vzz. These counts move charge from anions to cations, so they compare only between sites with like neighbours, and to about 0.03 electron. A positive imbalance makes Vzz more positive, but uneven p orbitals, which aren't counted, often outweigh it.", "The remaining notes are on the crystal's structure and ground state.", "The magnetic order is undecided, since the lowest states are too close to rank with confidence.", "The gap depends on the order: in r²SCAN+U and on the same k-points, another state, with opposed spins and no net moment, has a gap that is 0.09 eV wider.", "The electrons with a U may settle in several states, and this is the lowest that a search found in this cell."]}, "run_times": {"this_property": ["r²SCAN+U single point with electric field gradients (30 atoms, 96 k-points, spin-polarised): 55 s on 16 vCPUs (AMD EPYC).", "r²SCAN+U single point (30 atoms, 96 k-points, spin-polarised): 65 s on 16 vCPUs (AMD EPYC).", "Together these used 32 vCPU-minutes."]}}